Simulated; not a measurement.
{"formula": "Ag", "space_group": "P6_3/mmc", "property": "barrier to an atom's migration", "of": {"atom": "Ag", "mechanism": "vacancy", "path": "the easiest that leads in all three directions"}, "method": {"name": "r²SCAN in a supercell, on paths from nudged elastic bands in the learned potential PET-MAD", "program": "The DFT code, with UPET 0.3.1 and ASE 3.30 for the paths", "known_error": "For vacancies in eight pure metals in our tests, plain r²SCAN missed measured barriers by 0.12 eV on average."}, "notes": ["The barrier is the least energy, above the lowest form of one isolated vacancy, at which the hops that were found join into one network in three directions. The energy to make the vacancy, its binding to other defects, and zero-point motion are left out.", "The supercell has 48 atoms and repeats every 9.5 Å, with the crystal's lattice held. The vacancy is neutral, since the crystal is a metal.", "The potential's own figures, the neighbours at the saddle and the size corrections come from structures that the learned potential PET-MAD relaxed and DFT didn't. The potential was trained on r²SCAN.", "Each energy has its own size correction, for the strain between the defect and its periodic copies, which the potential finds in a cell of 288 atoms.", "The search follows a limited number of forms and hops, and can miss a lower path.", "Fixed settings of the search for hops, unless a run says otherwise: BFGS relaxes the defect's forms to 0.015 eV/Å or for 150 steps, whichever comes first. Each hop is first relaxed halfway along, in up to 5 of the roomiest ways past the atoms in between. Only hops that may bear on a barrier, and a few more, get a band, by one of those ways. Another way gets one only if its middle lies below that band's top, so a lower way can be missed. A band starts with 5 to 9 images between its ends, and has springs of 1 eV/Å² and the improved tangent. FIRE moves it to 0.3 eV/Å or for 25 steps, and then, with its top image climbing and looser limits for the others, to 0.04 eV/Å or for 80 steps. A band that passes a resting place is split there. A top image that hasn't settled is then moved on its own, by BFGS. A hop is given up if its ends relax to other places, if over 0.12 eV/Å is left on its top image, or if an atom jumps over 2.2 Å between images. In a larger cell BFGS relaxes each form and saddle to 0.01 eV/Å or for 110 steps, with a saddle kept from moving along its unstable mode, or along its band if none is found. It counts as lost there if its fastest atom's distance to one of its 4 nearest neighbours changes by over 0.3 Å. Any band still running 120 minutes into the search is stopped, and so is any relaxation at 180 minutes.", "Fixed settings of the denser bands in PET-MAD: up to 12 hops that still have no saddle, and may decide the easiest path or the barrier that was asked for, get such bands from two starts, and keep the lower. Those have 7 to 35 images between their ends, whatever number the run has set, and springs of 5 eV/Å². FIRE moves them whole for up to 250 steps, and only then do their top images climb, by BFGS. They are given up 220 minutes into the search, and in this potential the search's other two limits on time are 180 minutes longer than usual.", "Fixed settings of DFT's correction of a hop: it takes up to 10 quasi-Newton steps, which start from the potential's force constants and move no atom over 0.2 Å. They end once the next is predicted to change the energy by under 0.02 eV, or 0.06 after the last that is allowed, and that change is added. A saddle whose first forces reach 0.15 eV/Å (rms) is also tested by a step off it, if any step is left."], "caution": "Some of these results are doubtful; see the notes after them.", "values": {"barrier_in_all_three_directions_eV": 0.6, "hops_calculated_in_DFT": [{"between": "two Ag sites", "length_Å": 2.91, "saddle_above_the_lowest_form_eV": 0.6}], "neighbours_of_the_moving_atom": {"at_the_limiting_saddle": "8 Ag at 2.69 to 3.14 Å", "nearest_other_atom_there": "Ag at 3.64 Å", "nearest_Ag_there_had_they_not_moved": "2.51 to 3.24 Å", "nearest_Ag_when_it_is_on_its_lattice_site": "12 at 2.90 Å"}, "size_correction_in_the_barrier_eV": 0.0, "by_the_learned_potential_alone": {"barrier_in_all_three_directions_eV": 0.57, "energies_along_the_limiting_hop_without_size_correction_eV": [0.0, 0.18, 0.47, 0.57, 0.45, 0.17, 0.0], "limiting_hop_bows_by_Å": 0.0}}, "structure": {"cell": {"a": 2.898, "c": 4.764}, "sites": [["Ag", "2c", "1/3", "2/3", 0.25]], "relaxed_in": "r²SCAN", "starting_structure": "a measured one from the Crystallography Open Database"}, "ground_state": {"method": "r²SCAN", "program": "dft", "energy_above_hull_meV_per_atom": 4, "magnetic_order": "none"}, "notes_on_the_results": {"notes": ["For the vacancy and the saddle, DFT's energy is that of a structure which the potential relaxed and DFT didn't, since DFT's forces on it were already small.", "On the potential's vacancy and saddle, r²SCAN found forces of 0.02 eV/Å (rms), for which the change from relaxing, under 0.02 eV, was only estimated.", "Of 3 candidate hops, the potential has a finished band for 2. With no correction for the cell's size, it has the limiting hop's top at 0.57 eV. The lowest hop that this calculation left to the potential is one of 2.90 Å along a, with its top at 0.55 eV. Those with no finished band include one of 4.11 Å, whose roughly relaxed middle lies at 2.59 eV.", "The easiest path, which crosses the crystal in the ab plane, takes 0.56 eV, by a calculation that rests partly on structures which only the potential relaxed.", "In the supercell the potential has 0.55 eV for the saddle that limits its own easiest path, and on the same structures, with no atom moved, a second potential, PET-OMat, has 0.59 eV.", "The remaining notes are on the crystal's structure and ground state.", "r²SCAN puts another form of this element lower, and its energy above the hull is measured from that."]}, "run_times": {"this_property": ["The learned potential PET-MAD, relaxations and nudged elastic bands for a vacancy's hops, then single points of the smaller cell in PET-OMat (47 atoms, at least 2 paths, minima and saddles relaxed again with 287 atoms): 66 s on 16 vCPUs (AMD EPYC).", "The learned potential PET-MAD, finite-difference Hessian to precondition DFT's steps, 2 runs (47 atoms): 26 to 29 s each on 4 vCPUs (Intel Xeon).", "r²SCAN single point, 2 runs (47 atoms, 80 k-points): 37 to 53 s each on 16 vCPUs (AMD EPYC).", "Together these used 45 vCPU-minutes."]}}